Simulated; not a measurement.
{"formula": "Ag2MnAlSe4", "space_group": "I-4", "property": "surface energy and work function", "of": {"face": "(0 0 1)", "terminations": ["Ag (out of AgMn), with 2 Se at 1.44 Å beneath it as cut", "Mn (out of AgMn), with 2 Se at 1.44 Å beneath it as cut"]}, "method": {"name": "r²SCAN+rVV10 on a slab", "program": "dft", "known_error": "In our r²SCAN tests on four faces of Fe and Ni, work functions were 0.25 to 1.0 eV too low, and Fe's mean surface energy matched measurement; other magnets' are untested."}, "notes": ["The slab was started in the crystal's magnetic order, and no other was tried at the face.", "The surface stress is rough: in our test on one face of a metal, it went from 0.8 to 1.9 N/m with the mesh and the thickness.", "The moments are sizes, for each element's outermost atoms, however deep those lie. Each is within a sphere whose radius is about 0.4 of its atom's shortest bond, so a change in that bond at the face changes the value by that alone.", "The cut shares one plane's atoms unevenly between the two sides, and a face that ends in a whole plane can have very different values.", "The cut breaks 5.8 Ag–Se (2.61 Å) and 5.8 Mn–Se (2.47 Å) bonds per nm², for the two new faces together.", "The slab's two sides differ, so its energy and stress are their means, and any pair of numbers is in the order of the terminations.", "The slab is bare and stoichiometric. A learned potential (PET-OMat) chose its cut and starting positions, from which r²SCAN+rVV10 relaxed it, with its middle held. A reconstruction may have been missed, and no other thickness was tried.", "The remaining notes are on the crystal's structure and ground state.", "Without a U, r²SCAN+rVV10 can turn an insulating sulfide or selenide with moments into a metal, as r²SCAN did GaV₄S₈ in our tests, though most such metals had no gap in HSE06 either.", "r²SCAN+rVV10 can give a metal moments that are too large, or that the real one lacks, and can choose the wrong order."], "caution": "Some of these results are doubtful; see the notes after them.", "values": {"mean_surface_energy_J_per_m2": 0.57, "work_function_eV": [6.13, 5.98], "mean_tensile_surface_stress_averaged_over_directions_N_per_m": -0.3, "outer_atoms_move_out_from_slab_middle_A": [{"Ag": -1.56}, {"Mn": -2.67}], "moment_within_spheres_of_topmost_atoms_μB": [{"Mn": 4.08}, {"Mn": 4.01}], "their_moment_within_spheres_in_the_crystal_μB": [{"Mn": 4.04}, {"Mn": 4.04}]}, "structure": {"cell": {"a": 5.897, "c": 11.292}, "sites": [["Ag", "2a", 0, 0, 0], ["Ag", "2c", 0, 0.5, 0.25], ["Mn", "2b", 0, 0, 0.5], ["Al", "2d", 0, 0.5, 0.75], ["Se", "8g", 0.2229, 0.2562, 0.6278]], "relaxed_in": "r²SCAN+rVV10", "starting_structure": "a calculated one from the Alexandria database", "slab": {"atoms": 16, "thickness_A": 11.3, "surface_cell": {"a": 5.9, "b": 5.9, "gamma": 90.0}}}, "ground_state": {"method": "r²SCAN+rVV10", "program": "dft", "energy_above_hull_meV_per_atom": 58, "magnetic_order": "ferromagnetic"}, "notes_on_the_results": {"notes": ["Relaxing forms new Mn–Se bonds of 2.66 Å in place of severed ones.", "It moves Mn atoms by up to 2.7 Å, so the values are of a face that has rearranged, and may no longer end as it was cut.", "The remaining notes are on the crystal's structure and ground state.", "The Mn ions lie on a symmetry axis and, by a rough count from the net moment, may have their d level partly filled. Uniform strains that split it led to no clearly lower state, but no run started from a Jahn–Teller distortion that alternates from ion to ion. So r²SCAN+rVV10 could have missed a gap that needs such a distortion, or an order of the orbitals or charges."]}, "run_times": {"this_property": ["The learned potential PET-OMat, first guess at the structure, which DFT may not use (8 atoms): 13 s on 4 vCPUs (Intel Xeon).", "The learned potential PET-OMat, screening and relaxations of candidate slabs, 3 runs (at most 96 atoms): from 49 s (1 face) to 6.0 min (14 faces) on 16 vCPUs (AMD EPYC), summing to 8.0 min.", "r²SCAN+rVV10 relaxation in a fixed cell, 5 runs (spin-polarised, cell with vacuum): from 86 s (24 atoms, 36 k-points, 6 steps) to 18 min (48 atoms, 18 k-points, 12 steps) on 16 vCPUs, summing to 26 min.", "r²SCAN+rVV10 single point, 10 runs (spin-polarised): from 46 s (16 atoms, 100 k-points, cell with vacuum) to 6.4 min (16 atoms, 520 k-points) on 16 vCPUs, summing to 28 min.", "Together these used 17 vCPU-hours.", "These runs were for 5 cuts of its faces together."]}}